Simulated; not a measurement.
{"formula": "Mg4In3Sn2", "space_group": "P-1", "property": "electric field gradients and quadrupole couplings", "method": {"name": "r²SCAN", "program": "dft", "known_error": "In our tests on 74 crystals, 83 quadrupole couplings of various elements lay typically 10% from the measured ones, and within 25% four times in five, though small ones can be far off."}, "notes": ["The gradients are for atoms at rest. Vzz is the tensor's principal value of largest size. A coupling is the size of eQVzz/h, for the isotope's tabulated quadrupole moment Q (Stone, IAEA, INDC(NDS)-0833, 2021). A site's number counts its element's sites in the structure's order.", "Spin–orbit coupling is left out, which can move the gradients at and beside In and Sn. In our tests it moved some heavy elements' by next to nothing, and Bi's in Bi₂Se₃ by over half."], "caution": "Some of these results are doubtful; see the notes after them.", "values": {"sites": {"Mg1": {"Vzz_1e21_V_per_m2": 0.07, "asymmetry": 0.44, "isotope": "25Mg", "quadrupole_coupling_size_MHz": 0.317, "highest_NQR_line_MHz": 0.092}, "Mg2": {"Vzz_1e21_V_per_m2": -0.12, "asymmetry": 0.26, "isotope": "25Mg", "quadrupole_coupling_size_MHz": 0.56, "highest_NQR_line_MHz": 0.166}, "In1": {"Vzz_1e21_V_per_m2": -6.06, "asymmetry": 0.78, "Vzz_axis": "at 43° to its shortest bond (to Mg)", "isotope": "115In", "quadrupole_coupling_size_MHz": 113, "highest_NQR_line_MHz": 17.9}, "In2": {"Vzz_1e21_V_per_m2": 4.16, "asymmetry": 0.43, "Vzz_axis": "at 75° to its shortest bond (to Mg)", "isotope": "115In", "quadrupole_coupling_size_MHz": 77.7, "highest_NQR_line_MHz": 12.7}, "Sn": {"Vzz_1e21_V_per_m2": 9.08, "asymmetry": 0.5}}}, "structure": {"cell": {"a": 4.472, "b": 5.411, "c": 9.919, "alpha": 101.96, "beta": 90.45, "gamma": 114.85}, "sites": [["Mg", "2i", 0.0052, 0.0064, 0.3316], ["Mg", "2i", 0.3347, 0.6664, 0.1117], ["In", "1a", 0, 0, 0], ["In", "2i", 0.3362, 0.6674, 0.4408], ["Sn", "2i", 0.3328, 0.6709, 0.7897]], "relaxed_in": "r²SCAN", "starting_structure": "a calculated one from the Alexandria database"}, "ground_state": {"method": "r²SCAN", "program": "dft", "energy_above_hull_meV_per_atom": 91, "magnetic_order": "none"}, "notes_on_the_results": {"notes": ["By Löwdin's projections, In1's p orbital along the axis of Vzz holds 1.13 electrons, and the two across it 0.80 each on average; In2's p orbital along the axis of Vzz holds 0.76 electrons, and the two across it 0.82 each on average. These counts move charge from anions to cations, so they compare only between sites with like neighbours, and to about 0.03 electron. In our tests such counts followed large changes of a gradient, but not always those of about 10%.", "At Mg1, Mg2 and Sn, a coarser mesh of k-points may change the gradient by up to a quarter, or by 0.04 × 10²¹ V/m² where it is small."]}, "run_times": {"this_property": ["r²SCAN single point with electric field gradients, 2 runs (9 atoms): 24 s (960 k-points) and 43 s (2,016 k-points) on 16 vCPUs (AMD EPYC).", "r²SCAN single point (9 atoms, 432 k-points): 22 s on 16 vCPUs (AMD EPYC).", "Together these used 24 vCPU-minutes."]}}